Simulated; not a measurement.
{"material": "amorphous Be₂Nb₂O₇ on 4H-SiC", "family": "amorphous insulators on GaN and silicon carbide", "design": {"channel": "4H-SiC", "host": "Nb", "guest": "Be", "share": 0.5, "nitrogen": 0}, "what": "one periodic stack of amorphous Be₂Nb₂O₇ and 4H-SiC(0001), with two interfaces", "formula": "Be20Nb20C120H24O82Si120", "method": "Quenched from the melt with the learned potential PET-MAD, and partly relaxed in r²SCAN with the channel's inner planes held. The barriers use this stack's line-up, HSE06 edges for the channel, and dielectric-dependent PBE0 edges for the vibrating glass. The channel is two mirrored halves, whose backs are capped with hydrogen and face each other across a gap.", "check_against_measurements": {"summary": "Barriers for holes were compared with 18 photoemission values from three groups, mostly of simple oxides on GaN. A change of insulator within one group's values was 0.63 eV off, against 1.03 eV for predicting no change, but among the metal oxides alone it was hardly better than predicting no change. Barriers for electrons failed the same check (1.6 eV off, no better than no change), and oxynitrides, the interface's own dipole and the other properties are unchecked.", "properties": {"barrier for holes": {"bar": "missed, with an error in a change of 0.63 eV, where 0.5 was allowed and predicting no change gives 1.03", "least_change_taken_as_resolved": "0.65 eV"}}, "failed": {"barrier for electrons": "an error in a change of 1.63 eV, against a bar of 0.50 and 1.60 for predicting no change"}}, "known_limit": "Against 12 measured cases on GaN and SiC, ten of this method's conduction edges were within about 0.8 eV, as often high as low. MgO's was about 3 eV too low, and that of an oxide of Al and Ti 1.5 eV too high. So a change in the barrier for electrons between insulators was no better than predicting none.", "caveats": ["By our own rule, a cell is partly crystallised if its cations' strongest Bragg peak is over half a perfect crystal's. Glassy ones have 0.15 to 0.4 of it, and some lie between.", "The hybrid's gaps of these glasses can miss those of real films by about 2 eV either way. Silica's is 9.9 eV against a measured 8.9 (Afanas'ev and Stesmans, 2000), and MgO's barriers on GaN are 2.3 eV for holes and 0.1 for electrons, against a measured 1.2 and 2.8 (Supardan and colleagues, 2019)."], "quench_ps": 14.1, "partly_crystallised": false, "strongest_bragg_peak_of_the_cations": 0.234, "barriers_ev": {"electrons": -0.103, "holes": 2.52}, "r2scan_gap_at_one_k_point_ev": 1.64, "largest_force_left_ev_angstrom": 0.042, "structure_from_learned_potential": {"lattice_angstrom": [[9.228, 5.328, 0.0], [-9.228, 5.328, 0.0], [0.0, 0.0, 45.212]], "sites_fractional": [["Si", 0.0063, 0.503, 0.6082], ["Si", 0.1702, 0.8412, 0.6068], ["Si", 0.9965, 0.9995, 0.6057], ["Si", 0.1671, 0.343, 0.608], ["Si", 0.3368, 0.6721, 0.6049], ["Si", 0.3309, 0.1706, 0.6047], ["Si", 0.5014, 0.5025, 0.6053], ["Si", 0.6659, 0.8354, 0.6051], ["Si", 0.5039, 0.0017, 0.6049], ["Si", 0.6627, 0.3305, 0.6075], ["Si", 0.8319, 0.668, 0.6063], ["Si", 0.8409, 0.175, 0.6063], ["C", 0.168, 0.672, 0.5931], ["C", 0.3363, 0.0047, 0.592], ["C", 0.1629, 0.1707, 0.5933], ["C", 0.335, 0.5031, 0.5924], ["C", 0.5015, 0.8356, 0.591], ["C", 0.5005, 0.335, 0.5919], ["C", 0.6676, 0.6693, 0.5917], ["C", 0.8326, 0.0024, 0.5922], ["C", 0.6694, 0.17, 0.5926], ["C", 0.8336, 0.4997, 0.5949], ["C", 0.0002, 0.8341, 0.5925], ["C", 0.004, 0.34, 0.5913], ["Si", 0.1663, 0.6672, 0.551], ["Si", 0.3337, 0.0005, 0.5504], ["Si", 0.1653, 0.1678, 0.5509], ["Si", 0.333, 0.5, 0.5506], ["Si", 0.5002, 0.8335, 0.5498], ["Si", 0.5003, 0.3334, 0.5503], ["Si", 0.6668, 0.6672, 0.5502], ["Si", 0.8333, 0.0006, 0.5505], ["Si", 0.6674, 0.1678, 0.5507], ["Si", 0.8335, 0.4994, 0.5515], ["Si", 1.0, 0.8332, 0.5506], ["Si", 0.001, 0.3347, 0.5505], ["C", 0.1667, 0.5, 0.5366], ["C", 0.3333, 0.8333, 0.5366], ["C", 0.1667, 1.0, 0.5366], ["C", 0.3333, 0.3333, 0.5366], ["C", 0.5, 0.6667, 0.5366], ["C", 0.5, 0.1667, 0.5366], ["C", 0.6667, 0.5, 0.5366], ["C", 0.8333, 0.8333, 0.5366], ["C", 0.6667, 1.0, 0.5366], ["C", 0.8333, 0.3333, 0.5366], ["C", 0.0, 0.6667, 0.5366], ["C", 0.0, 0.1667, 0.5366], ["Si", 0.1667, 0.5, 0.4947], ["Si", 0.3333, 0.8333, 0.4947], ["Si", 0.1667, 1.0, 0.4947], ["Si", 0.3333, 0.3333, 0.4947], ["Si", 0.5, 0.6667, 0.4947], ["Si", 0.5, 0.1667, 0.4947], ["Si", 0.6667, 0.5, 0.4947], ["Si", 0.8333, 0.8333, 0.4947], ["Si", 0.6667, 1.0, 0.4947], ["Si", 0.8333, 0.3333, 0.4947], ["Si", 0.0, 0.6667, 0.4947], ["Si", 0.0, 0.1667, 0.4947], ["C", 0.1667, 0.6667, 0.4808], ["C", 0.3333, 0.0, 0.4808], ["C", 0.1667, 0.1667, 0.4808], ["C", 0.3333, 0.5, 0.4808], ["C", 0.5, 0.8333, 0.4808], ["C", 0.5, 0.3333, 0.4808], ["C", 0.6667, 0.6667, 0.4808], ["C", 0.8333, 0.0, 0.4808], ["C", 0.6667, 0.1667, 0.4808], ["C", 0.8333, 0.5, 0.4808], ["C", 0.0, 0.8333, 0.4808], ["C", 0.0, 0.3333, 0.4808], ["Si", 0.1667, 0.6667, 0.439], ["Si", 0.3333, 0.0, 0.439], ["Si", 0.1667, 0.1667, 0.439], ["Si", 0.3333, 0.5, 0.439], ["Si", 0.5, 0.8333, 0.439], ["Si", 0.5, 0.3333, 0.439], ["Si", 0.6667, 0.6667, 0.439], ["Si", 0.8333, 0.0, 0.439], ["Si", 0.6667, 0.1667, 0.439], ["Si", 0.8333, 0.5, 0.439], ["Si", 0.0, 0.8333, 0.439], ["Si", 0.0, 0.3333, 0.439], ["C", 1.0, 0.5, 0.4253], ["C", 0.1667, 0.8333, 0.4253], ["C", 0.0, 0.0, 0.4253], ["C", 0.1667, 0.3333, 0.4253], ["C", 0.3333, 0.6667, 0.4253], ["C", 0.3333, 0.1667, 0.4253], ["C", 0.5, 0.5, 0.4253], ["C", 0.6667, 0.8333, 0.4253], ["C", 0.5, 1.0, 0.4253], ["C", 0.6667, 0.3333, 0.4253], ["C", 0.8333, 0.6667, 0.4253], ["C", 0.8333, 0.1667, 0.4253], ["Si", 1.0, 0.5, 0.3834], ["Si", 0.1667, 0.8333, 0.3834], ["Si", 0.0, 0.0, 0.3834], ["Si", 0.1667, 0.3333, 0.3834], ["Si", 0.3333, 0.6667, 0.3834], ["Si", 0.3333, 0.1667, 0.3834], ["Si", 0.5, 0.5, 0.3834], ["Si", 0.6667, 0.8333, 0.3834], ["Si", 0.5, 1.0, 0.3834], ["Si", 0.6667, 0.3333, 0.3834], ["Si", 0.8333, 0.6667, 0.3834], ["Si", 0.8333, 0.1667, 0.3834], ["C", 0.1667, 0.6667, 0.3694], ["C", 0.3333, 0.0, 0.3694], ["C", 0.1667, 0.1667, 0.3694], ["C", 0.3333, 0.5, 0.3694], ["C", 0.5, 0.8333, 0.3694], ["C", 0.5, 0.3333, 0.3694], ["C", 0.6667, 0.6667, 0.3694], ["C", 0.8333, 0.0, 0.3694], ["C", 0.6667, 0.1667, 0.3694], ["C", 0.8333, 0.5, 0.3694], ["C", 0.0, 0.8333, 0.3694], ["C", 0.0, 0.3333, 0.3694], ["H", 0.1667, 0.6667, 0.3458], ["H", 0.3333, 0.0, 0.3458], ["H", 0.1667, 0.1667, 0.3458], ["H", 0.3333, 0.5, 0.3458], ["H", 0.5, 0.8333, 0.3458], ["H", 0.5, 0.3333, 0.3458], ["H", 0.6667, 0.6667, 0.3458], ["H", 0.8333, 0.0, 0.3458], ["H", 0.6667, 0.1667, 0.3458], ["H", 0.8333, 0.5, 0.3458], ["H", 0.0, 0.8333, 0.3458], ["H", 0.0, 0.3333, 0.3458], ["Si", 0.0025, 0.5057, 0.998], ["Si", 0.1626, 0.8332, 0.0], ["Si", 0.9986, 0.0055, 0.9999], ["Si", 0.1661, 0.3358, 0.0002], ["Si", 0.3305, 0.6671, 0.0009], ["Si", 0.3331, 0.1642, 0.0008], ["Si", 0.502, 0.506, 0.9992], ["Si", 0.6662, 0.8354, 0.9993], ["Si", 0.4996, 0.0004, 0.0007], ["Si", 0.6672, 0.3369, 0.0007], ["Si", 0.8338, 0.6748, 0.9983], ["Si", 0.8291, 0.166, 0.9996], ["C", 0.1652, 0.6684, 0.0144], ["C", 0.332, 0.9981, 0.0142], ["C", 0.1681, 0.1695, 0.0136], ["C", 0.3334, 0.5008, 0.0139], ["C", 0.4996, 0.8339, 0.0137], ["C", 0.4992, 0.3361, 0.0135], ["C", 0.6674, 0.6702, 0.0138], ["C", 0.8307, 0.0014, 0.0142], ["C", 0.6656, 0.1691, 0.0142], ["C", 0.8348, 0.5057, 0.0122], ["C", 0.9985, 0.8377, 0.0137], ["C", 0.9976, 0.3351, 0.013], ["Si", 0.1661, 0.6668, 0.0557], ["Si", 0.3329, 0.9992, 0.0558], ["Si", 0.1669, 0.1671, 0.0556], ["Si", 0.3334, 0.4999, 0.0556], ["Si", 0.5001, 0.8334, 0.0556], ["Si", 0.4998, 0.3341, 0.0555], ["Si", 0.6672, 0.6675, 0.0554], ["Si", 0.8327, 0.9999, 0.0556], ["Si", 0.6668, 0.1671, 0.0558], ["Si", 0.8341, 0.5014, 0.0549], ["Si", 0.9993, 0.8339, 0.0554], ["Si", 0.9994, 0.3338, 0.0551], ["C", 0.1667, 0.5, 0.0695], ["C", 0.3333, 0.8333, 0.0695], ["C", 0.1667, 1.0, 0.0695], ["C", 0.3333, 0.3333, 0.0695], ["C", 0.5, 0.6667, 0.0695], ["C", 0.5, 0.1667, 0.0695], ["C", 0.6667, 0.5, 0.0695], ["C", 0.8333, 0.8333, 0.0695], ["C", 0.6667, 1.0, 0.0695], ["C", 0.8333, 0.3333, 0.0695], ["C", 0.0, 0.6667, 0.0695], ["C", 0.0, 0.1667, 0.0695], ["Si", 0.1667, 0.5, 0.1114], ["Si", 0.3333, 0.8333, 0.1114], ["Si", 0.1667, 1.0, 0.1114], ["Si", 0.3333, 0.3333, 0.1114], ["Si", 0.5, 0.6667, 0.1114], ["Si", 0.5, 0.1667, 0.1114], ["Si", 0.6667, 0.5, 0.1114], ["Si", 0.8333, 0.8333, 0.1114], ["Si", 0.6667, 1.0, 0.1114], ["Si", 0.8333, 0.3333, 0.1114], ["Si", 0.0, 0.6667, 0.1114], ["Si", 0.0, 0.1667, 0.1114], ["C", 0.1667, 0.6667, 0.1253], ["C", 0.3333, 0.0, 0.1253], ["C", 0.1667, 0.1667, 0.1253], ["C", 0.3333, 0.5, 0.1253], ["C", 0.5, 0.8333, 0.1253], ["C", 0.5, 0.3333, 0.1253], ["C", 0.6667, 0.6667, 0.1253], ["C", 0.8333, 0.0, 0.1253], ["C", 0.6667, 0.1667, 0.1253], ["C", 0.8333, 0.5, 0.1253], ["C", 0.0, 0.8333, 0.1253], ["C", 0.0, 0.3333, 0.1253], ["Si", 0.1667, 0.6667, 0.1671], ["Si", 0.3333, 0.0, 0.1671], ["Si", 0.1667, 0.1667, 0.1671], ["Si", 0.3333, 0.5, 0.1671], ["Si", 0.5, 0.8333, 0.1671], ["Si", 0.5, 0.3333, 0.1671], ["Si", 0.6667, 0.6667, 0.1671], ["Si", 0.8333, 0.0, 0.1671], ["Si", 0.6667, 0.1667, 0.1671], ["Si", 0.8333, 0.5, 0.1671], ["Si", 0.0, 0.8333, 0.1671], ["Si", 0.0, 0.3333, 0.1671], ["C", 1.0, 0.5, 0.1809], ["C", 0.1667, 0.8333, 0.1809], ["C", 0.0, 0.0, 0.1809], ["C", 0.1667, 0.3333, 0.1809], ["C", 0.3333, 0.6667, 0.1809], ["C", 0.3333, 0.1667, 0.1809], ["C", 0.5, 0.5, 0.1809], ["C", 0.6667, 0.8333, 0.1809], ["C", 0.5, 1.0, 0.1809], ["C", 0.6667, 0.3333, 0.1809], ["C", 0.8333, 0.6667, 0.1809], ["C", 0.8333, 0.1667, 0.1809], ["Si", 1.0, 0.5, 0.2228], ["Si", 0.1667, 0.8333, 0.2228], ["Si", 0.0, 0.0, 0.2228], ["Si", 0.1667, 0.3333, 0.2228], ["Si", 0.3333, 0.6667, 0.2228], ["Si", 0.3333, 0.1667, 0.2228], ["Si", 0.5, 0.5, 0.2228], ["Si", 0.6667, 0.8333, 0.2228], ["Si", 0.5, 1.0, 0.2228], ["Si", 0.6667, 0.3333, 0.2228], ["Si", 0.8333, 0.6667, 0.2228], ["Si", 0.8333, 0.1667, 0.2228], ["C", 0.1667, 0.6667, 0.2367], ["C", 0.3333, 0.0, 0.2367], ["C", 0.1667, 0.1667, 0.2367], ["C", 0.3333, 0.5, 0.2367], ["C", 0.5, 0.8333, 0.2367], ["C", 0.5, 0.3333, 0.2367], ["C", 0.6667, 0.6667, 0.2367], ["C", 0.8333, 0.0, 0.2367], ["C", 0.6667, 0.1667, 0.2367], ["C", 0.8333, 0.5, 0.2367], ["C", 0.0, 0.8333, 0.2367], ["C", 0.0, 0.3333, 0.2367], ["H", 0.1667, 0.6667, 0.2604], ["H", 0.3333, 0.0, 0.2604], ["H", 0.1667, 0.1667, 0.2604], ["H", 0.3333, 0.5, 0.2604], ["H", 0.5, 0.8333, 0.2604], ["H", 0.5, 0.3333, 0.2604], ["H", 0.6667, 0.6667, 0.2604], ["H", 0.8333, 0.0, 0.2604], ["H", 0.6667, 0.1667, 0.2604], ["H", 0.8333, 0.5, 0.2604], ["H", 0.0, 0.8333, 0.2604], ["H", 0.0, 0.3333, 0.2604], ["O", 0.5261, 0.829, 0.91], ["O", 0.6567, 0.6602, 0.6891], ["O", 0.9883, 0.4576, 0.7518], ["Nb", 0.571, 0.1174, 0.7641], ["Be", 0.7125, 0.5931, 0.8921], ["Nb", 0.1871, 0.5176, 0.9354], ["O", 0.6327, 0.9207, 0.7938], ["O", 0.3094, 0.4505, 0.7898], ["Nb", 0.0916, 0.8508, 0.7277], ["O", 0.0334, 0.5005, 0.6442], ["O", 0.1319, 0.9959, 0.7548], ["O", 0.3451, 0.5228, 0.9152], ["Be", 0.4964, 0.8286, 0.6543], ["Be", 0.1016, 0.0225, 0.8921], ["O", 0.488, 0.012, 0.829], ["O", 0.3164, 0.6503, 0.9652], ["O", 0.2306, 0.5898, 0.6924], ["Nb", 0.0479, 0.0298, 0.8208], ["O", 0.6878, 0.6741, 0.8615], ["O", 0.3452, 0.1486, 0.9648], ["O", 0.1536, 0.6573, 0.9127], ["O", 0.0346, 0.3483, 0.9177], ["O", 0.51, 0.4935, 0.6411], ["O", 0.8177, 0.0423, 0.9142], ["Be", 0.9924, 0.3273, 0.6571], ["O", 0.1088, 0.247, 0.7458], ["O", 0.5821, 0.119, 0.9142], ["Be", 0.0469, 0.7827, 0.8107], ["Be", 0.2436, 0.3029, 0.773], ["Be", 0.7663, 0.7004, 0.8272], ["O", 0.6369, 0.3103, 0.6447], ["O", 0.9707, 0.97, 0.6421], ["O", 0.9116, 0.0827, 0.8102], ["Nb", 0.5045, 0.2155, 0.9383], ["O", 0.1579, 0.3398, 0.9637], ["O", 0.8159, 0.1487, 0.9634], ["Be", 0.278, 0.1159, 0.7738], ["Nb", 0.8254, 0.8325, 0.668], ["Be", 0.2043, 0.5451, 0.6571], ["O", 0.2066, 0.1744, 0.7977], ["O", 0.416, 0.4924, 0.8487], ["O", 0.9998, 0.0319, 0.9645], ["Nb", 0.2864, 0.5353, 0.8234], ["Nb", 0.6693, 1.0, 0.7087], ["Be", 0.3494, 0.9967, 0.8144], ["O", 0.3008, 0.6364, 0.8651], ["O", 0.4007, 0.663, 0.7461], ["O", 0.4482, 0.1104, 0.6825], ["O", 0.8288, 0.6916, 0.9618], ["O", 0.7766, 0.3039, 0.8433], ["O", 0.1838, 0.9249, 0.8179], ["O", 0.4955, 0.8359, 0.6897], ["O", 0.078, 0.0525, 0.8599], ["Nb", 0.6085, 0.4569, 0.6728], ["Nb", 0.2649, 0.0295, 0.6716], ["O", 0.5241, 0.2688, 0.8249], ["O", 0.7003, 0.7948, 0.745], ["Nb", 0.5748, 0.4416, 0.8427], ["O", 0.6543, 0.8316, 0.642], ["O", 0.7709, 0.5463, 0.8261], ["O", 0.092, 0.8875, 0.9071], ["O", 0.5858, 0.5039, 0.7479], ["Nb", 0.9233, 0.4822, 0.8317], ["Nb", 0.9989, 0.1669, 0.9348], ["O", 0.0844, 0.4398, 0.8238], ["Be", 0.7716, 0.074, 0.8002], ["Nb", 0.9731, 0.3012, 0.7326], ["Nb", 0.743, 0.637, 0.7283], ["Be", 0.5808, 0.1418, 0.6617], ["O", 0.314, 0.1672, 0.6406], ["O", 0.7118, 0.1842, 0.7951], ["O", 0.9203, 0.8209, 0.8156], ["O", 0.3326, 0.2493, 0.7503], ["O", 0.3482, 0.6834, 0.6413], ["O", 0.5116, 0.0061, 0.9645], ["Nb", 0.0183, 0.725, 0.9295], ["Nb", 0.5621, 0.7351, 0.7761], ["O", 0.8154, 0.9695, 0.6929], ["O", 0.8649, 0.1962, 0.6412], ["O", 0.018, 0.6333, 0.7987], ["O", 0.9883, 0.3202, 0.6932], ["O", 0.5066, 0.9504, 0.7385], ["O", 0.6246, 0.6543, 0.8036], ["Be", 0.169, 0.6397, 0.8784], ["O", 0.1417, 0.8242, 0.9645], ["O", 0.9222, 0.6861, 0.749], ["O", 0.6638, 0.8298, 0.9624], ["O", 0.9347, 0.8028, 0.6994], ["O", 0.8136, 0.6703, 0.6427], ["O", 0.4689, 0.3586, 0.6987], ["O", 0.7589, 0.5032, 0.7017], ["O", 0.523, 0.5317, 0.9633], ["Be", 0.024, 0.6125, 0.7642], ["O", 0.1806, 0.8692, 0.6426], ["O", 0.5845, 0.2612, 0.7423], ["O", 0.6562, 0.33, 0.964], ["O", 0.6879, 0.1402, 0.6857], ["O", 0.5163, 0.9913, 0.641], ["Be", 0.4695, 0.4909, 0.9288], ["O", 0.0182, 0.5223, 0.962], ["Nb", 0.6396, 0.9906, 0.9328], ["Be", 0.5126, 0.8806, 0.8247], ["Be", 0.6186, 0.1862, 0.8282], ["O", 0.234, 0.8613, 0.7], ["O", 0.1722, 0.7361, 0.7464], ["Be", 0.6714, 0.6834, 0.9491], ["O", 0.165, 0.066, 0.7025], ["O", 0.5702, 0.8305, 0.8523], ["O", 0.0277, 0.5998, 0.8617], ["O", 0.6165, 0.6325, 0.9144], ["O", 0.1649, 0.3734, 0.6439], ["O", 0.7819, 0.1356, 0.7417], ["O", 0.4587, 0.3368, 0.9209], ["Be", 0.1828, 0.1544, 0.7325], ["Be", 0.4868, 0.3387, 0.7353], ["O", 0.3887, 0.0623, 0.781], ["Nb", 0.51, 0.6894, 0.8793], ["Nb", 0.3227, 0.7341, 0.7183], ["O", 0.1252, 0.1469, 0.9122], ["O", 0.3912, 0.7243, 0.8071], ["O", 0.8566, 0.6218, 0.9076], ["O", 0.6261, 0.4236, 0.8789]]}, "structure_after_r2scan": {"lattice_angstrom": [[9.228, 5.328, 0.0], [-9.228, 5.328, 0.0], [0.0, 0.0, 45.212]], "sites_fractional": [["Si", 0.006, 0.5001, 0.6083], ["Si", 0.1699, 0.838, 0.6068], ["Si", 0.9953, 0.9959, 0.6061], ["Si", 0.167, 0.3398, 0.6078], ["Si", 0.3359, 0.669, 0.6047], ["Si", 0.3301, 0.1671, 0.6051], ["Si", 0.5006, 0.4993, 0.6055], ["Si", 0.666, 0.8326, 0.6052], ["Si", 0.5036, 0.9989, 0.6047], ["Si", 0.6618, 0.3274, 0.6073], ["Si", 0.8315, 0.6647, 0.6063], ["Si", 0.8409, 0.1721, 0.6063], ["C", 0.1675, 0.6695, 0.5931], ["C", 0.3361, 0.0022, 0.5921], ["C", 0.1623, 0.1674, 0.5936], ["C", 0.335, 0.5008, 0.5924], ["C", 0.5014, 0.8329, 0.591], ["C", 0.4993, 0.3322, 0.5921], ["C", 0.6671, 0.6664, 0.5919], ["C", 0.8323, 0.9998, 0.5924], ["C", 0.6693, 0.1674, 0.5926], ["C", 0.8333, 0.497, 0.5951], ["C", 0.9999, 0.8316, 0.5927], ["C", 0.0036, 0.3374, 0.5913], ["Si", 0.1662, 0.6668, 0.5509], ["Si", 0.3338, 0.0002, 0.5504], ["Si", 0.165, 0.167, 0.551], ["Si", 0.3331, 0.4996, 0.5506], ["Si", 0.5003, 0.8331, 0.5498], ["Si", 0.5, 0.3329, 0.5504], ["Si", 0.6666, 0.6667, 0.5503], ["Si", 0.8332, 0.0001, 0.5505], ["Si", 0.6674, 0.1674, 0.5507], ["Si", 0.8335, 0.4989, 0.5515], ["Si", 0.9999, 0.8327, 0.5507], ["Si", 0.0009, 0.3344, 0.5505], ["C", 0.1667, 0.5, 0.5366], ["C", 0.3333, 0.8333, 0.5366], ["C", 0.1667, 1.0, 0.5366], ["C", 0.3333, 0.3333, 0.5366], ["C", 0.5, 0.6667, 0.5366], ["C", 0.5, 0.1667, 0.5366], ["C", 0.6667, 0.5, 0.5366], ["C", 0.8333, 0.8333, 0.5366], ["C", 0.6667, 1.0, 0.5366], ["C", 0.8333, 0.3333, 0.5366], ["C", 0.0, 0.6667, 0.5366], ["C", 0.0, 0.1667, 0.5366], ["Si", 0.1667, 0.5, 0.4947], ["Si", 0.3333, 0.8333, 0.4947], ["Si", 0.1667, 1.0, 0.4947], ["Si", 0.3333, 0.3333, 0.4947], ["Si", 0.5, 0.6667, 0.4947], ["Si", 0.5, 0.1667, 0.4947], ["Si", 0.6667, 0.5, 0.4947], ["Si", 0.8333, 0.8333, 0.4947], ["Si", 0.6667, 1.0, 0.4947], ["Si", 0.8333, 0.3333, 0.4947], ["Si", 0.0, 0.6667, 0.4947], ["Si", 0.0, 0.1667, 0.4947], ["C", 0.1667, 0.6667, 0.4808], ["C", 0.3333, 0.0, 0.4808], ["C", 0.1667, 0.1667, 0.4808], ["C", 0.3333, 0.5, 0.4808], ["C", 0.5, 0.8333, 0.4808], ["C", 0.5, 0.3333, 0.4808], ["C", 0.6667, 0.6667, 0.4808], ["C", 0.8333, 0.0, 0.4808], ["C", 0.6667, 0.1667, 0.4808], ["C", 0.8333, 0.5, 0.4808], ["C", 0.0, 0.8333, 0.4808], ["C", 0.0, 0.3333, 0.4808], ["Si", 0.1667, 0.6667, 0.439], ["Si", 0.3333, 0.0, 0.439], ["Si", 0.1667, 0.1667, 0.439], ["Si", 0.3333, 0.5, 0.439], ["Si", 0.5, 0.8333, 0.439], ["Si", 0.5, 0.3333, 0.439], ["Si", 0.6667, 0.6667, 0.439], ["Si", 0.8333, 0.0, 0.439], ["Si", 0.6667, 0.1667, 0.439], ["Si", 0.8333, 0.5, 0.439], ["Si", 0.0, 0.8333, 0.439], ["Si", 0.0, 0.3333, 0.439], ["C", 1.0, 0.5, 0.4253], ["C", 0.1667, 0.8333, 0.4253], ["C", 0.0, 0.0, 0.4253], ["C", 0.1667, 0.3333, 0.4253], ["C", 0.3333, 0.6667, 0.4253], ["C", 0.3333, 0.1667, 0.4253], ["C", 0.5, 0.5, 0.4253], ["C", 0.6667, 0.8333, 0.4253], ["C", 0.5, 1.0, 0.4253], ["C", 0.6667, 0.3333, 0.4253], ["C", 0.8333, 0.6667, 0.4253], ["C", 0.8333, 0.1667, 0.4253], ["Si", 1.0, 0.5, 0.3834], ["Si", 0.1667, 0.8333, 0.3834], ["Si", 0.0, 0.0, 0.3834], ["Si", 0.1667, 0.3333, 0.3834], ["Si", 0.3333, 0.6667, 0.3834], ["Si", 0.3333, 0.1667, 0.3834], ["Si", 0.5, 0.5, 0.3834], ["Si", 0.6667, 0.8333, 0.3834], ["Si", 0.5, 1.0, 0.3834], ["Si", 0.6667, 0.3333, 0.3834], ["Si", 0.8333, 0.6667, 0.3834], ["Si", 0.8333, 0.1667, 0.3834], ["C", 0.1667, 0.6667, 0.3694], ["C", 0.3333, 0.0, 0.3694], ["C", 0.1667, 0.1667, 0.3694], ["C", 0.3333, 0.5, 0.3694], ["C", 0.5, 0.8333, 0.3694], ["C", 0.5, 0.3333, 0.3694], ["C", 0.6667, 0.6667, 0.3694], ["C", 0.8333, 0.0, 0.3694], ["C", 0.6667, 0.1667, 0.3694], ["C", 0.8333, 0.5, 0.3694], ["C", 0.0, 0.8333, 0.3694], ["C", 0.0, 0.3333, 0.3694], ["H", 0.1667, 0.6667, 0.3458], ["H", 0.3333, 0.0, 0.3458], ["H", 0.1667, 0.1667, 0.3458], ["H", 0.3333, 0.5, 0.3458], ["H", 0.5, 0.8333, 0.3458], ["H", 0.5, 0.3333, 0.3458], ["H", 0.6667, 0.6667, 0.3458], ["H", 0.8333, 0.0, 0.3458], ["H", 0.6667, 0.1667, 0.3458], ["H", 0.8333, 0.5, 0.3458], ["H", 0.0, 0.8333, 0.3458], ["H", 0.0, 0.3333, 0.3458], ["Si", 0.0025, 0.503, 0.998], ["Si", 0.1624, 0.8304, 0.9999], ["Si", 0.9988, 0.003, 0.0002], ["Si", 0.1658, 0.3326, 0.0006], ["Si", 0.3304, 0.6642, 0.0011], ["Si", 0.3331, 0.1613, 0.001], ["Si", 0.5017, 0.5023, 0.9997], ["Si", 0.6659, 0.832, 0.9995], ["Si", 0.4994, 0.9975, 0.0008], ["Si", 0.6665, 0.3332, 0.0008], ["Si", 0.8337, 0.6712, 0.9987], ["Si", 0.8286, 0.1625, 0.9994], ["C", 0.1653, 0.666, 0.0143], ["C", 0.3317, 0.9953, 0.0142], ["C", 0.1683, 0.1671, 0.0137], ["C", 0.3333, 0.4982, 0.0139], ["C", 0.4994, 0.8312, 0.0136], ["C", 0.4991, 0.3333, 0.0135], ["C", 0.6672, 0.6673, 0.0139], ["C", 0.8306, 0.9986, 0.0141], ["C", 0.6656, 0.1665, 0.0141], ["C", 0.8345, 0.5024, 0.0121], ["C", 0.9986, 0.8354, 0.0136], ["C", 0.9973, 0.3324, 0.0127], ["Si", 0.1661, 0.6664, 0.0556], ["Si", 0.3328, 0.9985, 0.0558], ["Si", 0.167, 0.1668, 0.0556], ["Si", 0.3334, 0.4994, 0.0557], ["Si", 0.4999, 0.8329, 0.0556], ["Si", 0.4997, 0.3335, 0.0555], ["Si", 0.6672, 0.6671, 0.0555], ["Si", 0.8325, 0.9994, 0.0556], ["Si", 0.6667, 0.1666, 0.0557], ["Si", 0.834, 0.5008, 0.0549], ["Si", 0.9993, 0.8336, 0.0554], ["Si", 0.9991, 0.3333, 0.055], ["C", 0.1667, 0.5, 0.0695], ["C", 0.3333, 0.8333, 0.0695], ["C", 0.1667, 1.0, 0.0695], ["C", 0.3333, 0.3333, 0.0695], ["C", 0.5, 0.6667, 0.0695], ["C", 0.5, 0.1667, 0.0695], ["C", 0.6667, 0.5, 0.0695], ["C", 0.8333, 0.8333, 0.0695], ["C", 0.6667, 1.0, 0.0695], ["C", 0.8333, 0.3333, 0.0695], ["C", 0.0, 0.6667, 0.0695], ["C", 0.0, 0.1667, 0.0695], ["Si", 0.1667, 0.5, 0.1114], ["Si", 0.3333, 0.8333, 0.1114], ["Si", 0.1667, 1.0, 0.1114], ["Si", 0.3333, 0.3333, 0.1114], ["Si", 0.5, 0.6667, 0.1114], ["Si", 0.5, 0.1667, 0.1114], ["Si", 0.6667, 0.5, 0.1114], ["Si", 0.8333, 0.8333, 0.1114], ["Si", 0.6667, 1.0, 0.1114], ["Si", 0.8333, 0.3333, 0.1114], ["Si", 0.0, 0.6667, 0.1114], ["Si", 0.0, 0.1667, 0.1114], ["C", 0.1667, 0.6667, 0.1253], ["C", 0.3333, 0.0, 0.1253], ["C", 0.1667, 0.1667, 0.1253], ["C", 0.3333, 0.5, 0.1253], ["C", 0.5, 0.8333, 0.1253], ["C", 0.5, 0.3333, 0.1253], ["C", 0.6667, 0.6667, 0.1253], ["C", 0.8333, 0.0, 0.1253], ["C", 0.6667, 0.1667, 0.1253], ["C", 0.8333, 0.5, 0.1253], ["C", 0.0, 0.8333, 0.1253], ["C", 0.0, 0.3333, 0.1253], ["Si", 0.1667, 0.6667, 0.1671], ["Si", 0.3333, 0.0, 0.1671], ["Si", 0.1667, 0.1667, 0.1671], ["Si", 0.3333, 0.5, 0.1671], ["Si", 0.5, 0.8333, 0.1671], ["Si", 0.5, 0.3333, 0.1671], ["Si", 0.6667, 0.6667, 0.1671], ["Si", 0.8333, 0.0, 0.1671], ["Si", 0.6667, 0.1667, 0.1671], ["Si", 0.8333, 0.5, 0.1671], ["Si", 0.0, 0.8333, 0.1671], ["Si", 0.0, 0.3333, 0.1671], ["C", 1.0, 0.5, 0.1809], ["C", 0.1667, 0.8333, 0.1809], ["C", 0.0, 0.0, 0.1809], ["C", 0.1667, 0.3333, 0.1809], ["C", 0.3333, 0.6667, 0.1809], ["C", 0.3333, 0.1667, 0.1809], ["C", 0.5, 0.5, 0.1809], ["C", 0.6667, 0.8333, 0.1809], ["C", 0.5, 1.0, 0.1809], ["C", 0.6667, 0.3333, 0.1809], ["C", 0.8333, 0.6667, 0.1809], ["C", 0.8333, 0.1667, 0.1809], ["Si", 1.0, 0.5, 0.2228], ["Si", 0.1667, 0.8333, 0.2228], ["Si", 0.0, 0.0, 0.2228], ["Si", 0.1667, 0.3333, 0.2228], ["Si", 0.3333, 0.6667, 0.2228], ["Si", 0.3333, 0.1667, 0.2228], ["Si", 0.5, 0.5, 0.2228], ["Si", 0.6667, 0.8333, 0.2228], ["Si", 0.5, 1.0, 0.2228], ["Si", 0.6667, 0.3333, 0.2228], ["Si", 0.8333, 0.6667, 0.2228], ["Si", 0.8333, 0.1667, 0.2228], ["C", 0.1667, 0.6667, 0.2367], ["C", 0.3333, 0.0, 0.2367], ["C", 0.1667, 0.1667, 0.2367], ["C", 0.3333, 0.5, 0.2367], ["C", 0.5, 0.8333, 0.2367], ["C", 0.5, 0.3333, 0.2367], ["C", 0.6667, 0.6667, 0.2367], ["C", 0.8333, 0.0, 0.2367], ["C", 0.6667, 0.1667, 0.2367], ["C", 0.8333, 0.5, 0.2367], ["C", 0.0, 0.8333, 0.2367], ["C", 0.0, 0.3333, 0.2367], ["H", 0.1667, 0.6667, 0.2604], ["H", 0.3333, 0.0, 0.2604], ["H", 0.1667, 0.1667, 0.2604], ["H", 0.3333, 0.5, 0.2604], ["H", 0.5, 0.8333, 0.2604], ["H", 0.5, 0.3333, 0.2604], ["H", 0.6667, 0.6667, 0.2604], ["H", 0.8333, 0.0, 0.2604], ["H", 0.6667, 0.1667, 0.2604], ["H", 0.8333, 0.5, 0.2604], ["H", 0.0, 0.8333, 0.2604], ["H", 0.0, 0.3333, 0.2604], ["O", 0.5312, 0.814, 0.9092], ["O", 0.6554, 0.6489, 0.6899], ["O", 0.9937, 0.4406, 0.7515], ["Nb", 0.5731, 0.1021, 0.7643], ["Be", 0.7141, 0.5677, 0.893], ["Nb", 0.1929, 0.509, 0.9358], ["O", 0.6278, 0.8717, 0.7933], ["O", 0.3437, 0.4476, 0.789], ["Nb", 0.0904, 0.8357, 0.7277], ["O", 0.0342, 0.4965, 0.6443], ["O", 0.1329, 0.9783, 0.7558], ["O", 0.3498, 0.5114, 0.9156], ["Be", 0.4938, 0.8233, 0.6537], ["Be", 0.089, 0.998, 0.8925], ["O", 0.4913, 0.9807, 0.8278], ["O", 0.3172, 0.6449, 0.9652], ["O", 0.2301, 0.5816, 0.6921], ["Nb", 0.0505, 0.0028, 0.8202], ["O", 0.6947, 0.6489, 0.8625], ["O", 0.3453, 0.1446, 0.9651], ["O", 0.1591, 0.6457, 0.9123], ["O", 0.038, 0.3415, 0.9174], ["O", 0.5073, 0.488, 0.6415], ["O", 0.8166, 0.032, 0.9143], ["Be", 0.9962, 0.3193, 0.657], ["O", 0.1144, 0.2341, 0.7469], ["O", 0.5809, 0.1042, 0.9143], ["Be", 0.0512, 0.7557, 0.8113], ["Be", 0.258, 0.2916, 0.7744], ["Be", 0.7732, 0.672, 0.8286], ["O", 0.6339, 0.3043, 0.6446], ["O", 0.9671, 0.9631, 0.6427], ["O", 0.9091, 0.0451, 0.8085], ["Nb", 0.5046, 0.2015, 0.9391], ["O", 0.158, 0.3345, 0.9638], ["O", 0.8158, 0.1429, 0.963], ["Be", 0.2797, 0.0975, 0.7745], ["Nb", 0.8215, 0.8224, 0.668], ["Be", 0.203, 0.5417, 0.6568], ["O", 0.213, 0.1596, 0.7989], ["O", 0.4178, 0.4656, 0.8507], ["O", 0.9997, 0.0276, 0.9647], ["Nb", 0.2906, 0.5087, 0.8254], ["Nb", 0.6668, 0.9965, 0.707], ["Be", 0.3537, 0.9704, 0.8138], ["O", 0.3013, 0.6124, 0.8646], ["O", 0.4029, 0.6489, 0.7446], ["O", 0.4474, 0.1023, 0.6828], ["O", 0.8279, 0.6835, 0.9619], ["O", 0.7834, 0.2723, 0.8424], ["O", 0.1883, 0.9003, 0.8178], ["O", 0.4945, 0.8296, 0.689], ["O", 0.0738, 0.025, 0.8595], ["Nb", 0.6012, 0.4453, 0.6731], ["Nb", 0.2636, 0.0216, 0.6718], ["O", 0.5358, 0.2444, 0.8249], ["O", 0.7024, 0.7658, 0.7483], ["Nb", 0.5776, 0.4162, 0.8425], ["O", 0.6545, 0.8257, 0.6424], ["O", 0.7803, 0.5182, 0.8278], ["O", 0.073, 0.8617, 0.9079], ["O", 0.5816, 0.4923, 0.7492], ["Nb", 0.9266, 0.4514, 0.8311], ["Nb", 0.9975, 0.159, 0.9349], ["O", 0.0919, 0.408, 0.8228], ["Be", 0.7645, 0.025, 0.7979], ["Nb", 0.9778, 0.2844, 0.7325], ["Nb", 0.7442, 0.6236, 0.7286], ["Be", 0.5784, 0.136, 0.6612], ["O", 0.3132, 0.1605, 0.6411], ["O", 0.7126, 0.1448, 0.7945], ["O", 0.925, 0.7917, 0.8164], ["O", 0.3366, 0.2312, 0.7511], ["O", 0.3471, 0.6799, 0.6412], ["O", 0.511, 0.0007, 0.9644], ["Nb", 0.0132, 0.7017, 0.931], ["Nb", 0.5481, 0.6729, 0.7772], ["O", 0.8094, 0.9544, 0.6946], ["O", 0.8671, 0.191, 0.6411], ["O", 0.0236, 0.6081, 0.7986], ["O", 0.9939, 0.306, 0.6932], ["O", 0.505, 0.9422, 0.7372], ["O", 0.6256, 0.6128, 0.8069], ["Be", 0.1708, 0.618, 0.8786], ["O", 0.1413, 0.8162, 0.9644], ["O", 0.9242, 0.6665, 0.7485], ["O", 0.6629, 0.8231, 0.9625], ["O", 0.9314, 0.7924, 0.7001], ["O", 0.813, 0.6653, 0.6428], ["O", 0.4657, 0.348, 0.6999], ["O", 0.7529, 0.4869, 0.7013], ["O", 0.5237, 0.5256, 0.9637], ["Be", 0.0296, 0.5947, 0.764], ["O", 0.1799, 0.8629, 0.6429], ["O", 0.592, 0.2542, 0.7443], ["O", 0.6555, 0.3222, 0.964], ["O", 0.6913, 0.1399, 0.6843], ["O", 0.5158, 0.9865, 0.6408], ["Be", 0.4724, 0.4774, 0.9299], ["O", 0.0185, 0.5186, 0.9616], ["Nb", 0.6386, 0.9776, 0.9328], ["Be", 0.5171, 0.849, 0.8227], ["Be", 0.6242, 0.1548, 0.8277], ["O", 0.2332, 0.8513, 0.7002], ["O", 0.1748, 0.7221, 0.7464], ["Be", 0.6725, 0.6736, 0.9497], ["O", 0.1636, 0.0544, 0.7032], ["O", 0.573, 0.8021, 0.8517], ["O", 0.0293, 0.566, 0.8615], ["O", 0.6216, 0.6173, 0.9147], ["O", 0.1658, 0.369, 0.6438], ["O", 0.7823, 0.1242, 0.7404], ["O", 0.4621, 0.3258, 0.9215], ["Be", 0.1853, 0.1401, 0.7335], ["Be", 0.4896, 0.3259, 0.7363], ["O", 0.3902, 0.0438, 0.7813], ["Nb", 0.5164, 0.669, 0.88], ["Nb", 0.3252, 0.7237, 0.7184], ["O", 0.1144, 0.1277, 0.9112], ["O", 0.3905, 0.692, 0.8073], ["O", 0.8529, 0.5879, 0.9093], ["O", 0.625, 0.3977, 0.8789]]}, "definitions": "The barrier for holes is the channel's valence edge less the insulator's, and that for electrons is the insulator's conduction edge less the channel's. By our own rule, the glass's valence edge passes over one filled level for every 20 anions, which in oxides usually puts it 0.2 to 0.7 eV under the highest, and with nitrogen can put it further. Its conduction edge passes over up to as many empty levels that are spread over fewer than ten atoms.", "run_times": ["r²SCAN and HSE06 on the channel's crystal (8 atoms): 8 s on 16 vCPUs (Intel Xeon).", "melt, quench and vibrations of the glass with PET-MAD, 6 runs (110 atoms): 2,568 to 3,094 s each on 4 vCPUs (AMD EPYC).", "r²SCAN relaxation of the glass in the DFT code, 6 runs (110 atoms): 156 to 408 s each on 16 vCPUs (AMD EPYC, Intel Xeon).", "levels of the glass in the DFT code, once with HSE06 and twice with dielectric-dependent PBE0, 6 runs (110 atoms): 236 to 438 s each on 16 vCPUs (AMD EPYC, Intel Xeon).", "melt and quench of the insulator on the channel with PET-MAD, 10 runs (290 atoms): 595 to 2,209 s each on 16 vCPUs (AMD EPYC, Intel Xeon).", "r²SCAN relaxation of the stack in the DFT code, 10 runs (386 atoms): 203 to 293 s each on 16 vCPUs (Intel Xeon)."]}